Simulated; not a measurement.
{"formula": "Pb2ZrTiO6", "space_group": "R3m", "property": "core-level shift in X-ray photoemission", "of": {"line": "Zr 3d", "reference": "zirconium, in space group 194"}, "method": {"name": "r²SCAN without spin–orbit coupling, with a core electron taken out of one atom in a supercell of 80 atoms, and the valence electrons relaxed (ΔSCF). Our own script subtracts the reference crystal's result", "program": "VASP 6.6.1, with our DFT code and pydefect 0.10.1 for a charged supercell's images", "known_error": "In our tests on 16 lines of oxides with a gap, 11 shifts were 0.4 to 1.5 eV above the measured ones, by 1.1 on average, and the others, which were Ti's and those of the narrow-gap Bi₂O₂Se, were up to 0.8 below them."}, "notes": ["The hole leaves the supercell charged. The screening part includes a correction of +0.33 eV for its periodic images, with the electrons' permittivity of 5.8 to 6.3 that our DFT code gives in r²SCAN.", "Counted from the valence band's top, as the known error's measurements of such crystals are too, a shift tells as much of that top as of the atom's charge. Counted from the Fermi level, as most spectra are, the line would lie higher by up to that top's real distance from the conduction band. The top is r²SCAN's, whose error differs between kinds of state, so a small shift between two crystals with unlike tops may be the functional's.", "A positive shift is a higher binding energy than the reference's. The initial-state part is from the level's depth in the ground state, and the screening part is positive where the hole is screened less well than in the reference. Satellites, vibrations and surfaces are left out.", "The level's depth is from the crystal's own cell, and the screening part from two runs of the supercell with the same settings, with the hole and without. There the hole's atom is a species of its own, and the others may have softer PAW files.", "The reference was calculated at its measured structure.", "The remaining notes are on the crystal's structure and ground state.", "In a wide-gap oxide of Ti, V, Nb, Ta, Mo or W, the gap in r²SCAN is typically 0 to 15% below the measured edge of absorption, by our tests."], "caution": "The crystal's structure or ground state is in some doubt; see the notes after the results.", "values": {"binding_energy_from_the_valence_band_top_eV": 179.47, "binding_energy_shift_eV": 0.67, "initial_state_part_eV": -1.26, "screening_part_eV": 1.93, "counted_from": "the valence band's top", "reference_counted_from": "the Fermi level"}, "structure": {"cell": {"a": 5.735, "c": 14.245}, "sites": [["Pb", "3a", 0, 0, 0], ["Pb", "3a", 0, 0, 0.4975], ["Zr", "3a", 0, 0, 0.7296], ["Ti", "3a", 0, 0, 0.2297], ["O", "9b", 0.1667, 0.8333, 0.2936], ["O", "9b", 0.1768, 0.8232, 0.7987]], "relaxed_in": "r²SCAN", "starting_structure": "a calculated one from the Materials Project"}, "ground_state": {"method": "r²SCAN", "program": "our DFT code", "energy_above_hull_meV_per_atom": 31, "magnetic_order": "none"}, "notes_on_the_results": {"notes": ["The remaining notes are on the crystal's structure and ground state.", "Another structure of this formula, one from the Materials Project in space group P4mm, lies 10 meV per atom below the crystal."]}, "run_times": {"this_property": ["Our DFT code, r²SCAN DFPT permittivity and Born charges with their ground state (10 atoms, 4×4×4 k-mesh, further k-points of its own for the field's response): 21 s on 4 vCPUs (AMD EPYC).", "pydefect, image-charge correction: 2 s on 4 vCPUs (AMD EPYC).", "Its runs, timed or not, include those on its reference."]}}